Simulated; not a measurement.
{"formula": "Se", "space_group": "P3_121", "property": "Seebeck coefficient against doping and temperature", "of": {"carriers": "holes"}, "method": {"name": "Boltzmann equation at a constant relaxation time, on HSE06's bands with spin–orbit coupling, as our own script fitted them to its levels and r²SCAN's", "program": "The DFT code and BoltzTraP2 26.3.1"}, "notes": ["BoltzTraP2 interpolated the bands from 618 k-points that symmetry leaves distinct, and misses further points near the edges by about 1 meV.", "Each mass is that of one parabolic band with as many holes and the same conductivity or Seebeck coefficient.", "The values without an axis are for grains of all orientations side by side.", "While one sign of carrier conducts, the coefficient depends on how the relaxation time changes with energy, and not on its length. The second set of values has scattering in proportion to the density of states, which in doped crystals missed measurements by more, nearly always falling short, and sometimes had the wrong sign.", "The highest power factor is sought among the dopings of 10¹⁷ to 10²¹ per cm³ that give the coefficient the carriers' own sign, and leave the Fermi level within 0.5 eV of the gap.", "Doping only moves the Fermi level in the static crystal's bands, which is crude at 10²¹ per cm³. Phonon drag and polarons are left out, and whether the crystal can be so doped or so heated isn't calculated."], "caution": "Some of these results are doubtful; see the notes after them.", "values": {"net_doping_per_cm3": [1e+18, 1e+19, 1e+20, 1e+21], "seebeck_coefficient_microvolt_per_K": {"300 K": [623, 424, 228, 55], "600 K": [685, 487, 289, 98], "900 K": [720, 522, 323, 129]}, "seebeck_coefficient_with_scattering_by_density_of_states_microvolt_per_K": {"300 K": [604, 406, 214, 52], "600 K": [674, 476, 279, 89], "900 K": [706, 510, 311, 115]}, "seebeck_coefficient_by_axis_microvolt_per_K": {"a": {"300 K": [623, 424, 228, 55], "600 K": [685, 486, 288, 97], "900 K": [719, 521, 323, 128]}, "c": {"300 K": [623, 425, 228, 56], "600 K": [685, 487, 289, 99], "900 K": [720, 522, 324, 130]}}, "conductivity_over_relaxation_time_1e18_per_ohm_m_s": {"300 K": [0.067, 0.66, 6.5, 57], "600 K": [0.061, 0.61, 6.0, 54], "900 K": [0.056, 0.56, 5.6, 51]}, "conductivity_over_relaxation_time_by_axis_1e18_per_ohm_m_s": {"a": {"300 K": [0.045, 0.44, 4.4, 38], "600 K": [0.041, 0.41, 4.0, 36], "900 K": [0.038, 0.38, 3.7, 34]}, "c": {"300 K": [0.11, 1.1, 11, 95], "600 K": [0.1, 1.0, 10, 90], "900 K": [0.094, 0.94, 9.3, 86]}}, "undoped_seebeck_coefficient_microvolt_per_K": {"900 K": -69}, "undoped_seebeck_coefficient_with_scattering_by_density_of_states_microvolt_per_K": {"900 K": -736}, "undoped_seebeck_coefficient_by_axis_microvolt_per_K": {"a": {"900 K": -71}, "c": {"900 K": -67}}, "undoped_conductivity_over_relaxation_time_1e18_per_ohm_m_s": {"900 K": 0.0011}, "undoped_conductivity_over_relaxation_time_by_axis_1e18_per_ohm_m_s": {"a": {"900 K": 0.00074}, "c": {"900 K": 0.0018}}, "undoped_carriers_of_each_sign_per_cm3": {"900 K": 8500000000000000.0}, "fermi_level_below_the_valence_band_top_eV": {"300 K": [-0.13, -0.07, 0.0, 0.13], "600 K": [-0.3, -0.19, -0.06, 0.12], "900 K": [-0.49, -0.32, -0.13, 0.1]}, "conductivity_mass_in_electron_masses": {"300 K": [0.42, 0.42, 0.43, 0.49], "600 K": [0.46, 0.47, 0.47, 0.52], "900 K": [0.5, 0.5, 0.51, 0.55]}, "seebeck_mass_in_electron_masses": {"300 K": [2.7, 2.7, 2.6, 1.9], "600 K": [2.2, 2.2, 2.2, 1.8], "900 K": [1.9, 1.9, 1.9, 1.7]}, "highest_power_factor_over_relaxation_time_1e10_W_per_m_K2_s": {"300 K": 37, "600 K": 68, "900 K": 93}, "doping_at_that_power_factor_per_cm3": {"300 K": 2e+20, "600 K": 4e+20, "900 K": 6e+20}, "seebeck_coefficient_at_that_power_factor_microvolt_per_K": {"300 K": 170, "600 K": 175, "900 K": 176}, "gap_of_these_bands_eV": 1.54}, "structure": {"cell": {"a": 4.299, "c": 5.036}, "sites": [["Se", "3a", 0.2282, 0, "1/3"]], "relaxed_in": "r²SCAN+rVV10", "starting_structure": "a measured one from the Crystallography Open Database"}, "ground_state": {"method": "r²SCAN+rVV10", "program": "dft", "energy_above_hull_meV_per_atom": 0, "magnetic_order": "none"}, "notes_on_the_results": {"notes": ["The bands are r²SCAN's, corrected by a fit to HSE06's own levels at 64 k-points. Near the edges the fit misses a point that is left out of it by about 5 meV, on average.", "The bands have a gap of 1.54 eV, against a gap of 1.06 eV in r²SCAN with spin–orbit coupling.", "Within 0.3 eV of their top, the valence bands have maxima at L (3 valleys). Valleys with a barrier of under 15 meV between them count as one.", "The undoped values hang on the gap, and the coefficient above all on the assumption that electrons and holes have the same relaxation time. At 900 K they hold only for a perfect crystal, since a real one's defects can outnumber so few carriers. At 900 K the coefficient can be tens of μV/K off, since the sums count no state over 18 kT from the Fermi level. At 300 and 600 K the gap is too wide for the sums to give them.", "The remaining notes are on the crystal's structure and ground state.", "At its size, the gap in r²SCAN+rVV10 is typically 20 to 40% too narrow, by our tests, and can be under half the real one."], "on_the_method": {"known_error": "In our only tests with gaps over 1 eV in r²SCAN, on three oxides and TiCoSb, whose gaps reach 2.2 eV, it fell short of all 14 measured coefficients, typically by a third."}}, "run_times": {"this_property": ["r²SCAN single point, 2 runs (3 atoms): 6 s (135 k-points) and 7 s (486 k-points) on 4 vCPUs (AMD EPYC).", "r²SCAN single point with band energies, 5 runs (3 atoms, 135 k-points): from 5 s (bands at 32 k-points) to 8 s (bands at 106 k-points) on 4 vCPUs (AMD EPYC), summing to 33 s.", "r²SCAN+SOC single point with band energies, 7 runs (3 atoms, 135 k-points): from 9 s (bands at 41 k-points) to 33 s (bands at 132 k-points) on 4 vCPUs, summing to 2.6 min.", "r²SCAN+SOC single point with band energies (3 atoms, 135 k-points, bands at 155 k-points): 13 s on 16 vCPUs (AMD EPYC).", "Gaussian-process model of a hybrid's correction to the bands, 3 runs: 2 to 3 s each on 4 vCPUs, summing to 8 s.", "HSE06+SOC single point with band energies, 2 runs (3 atoms, 100 k-points, light settings): 51 s (bands at 27 k-points) and 69 s (bands at 20 k-points) on 16 vCPUs (AMD EPYC).", "BoltzTraP2, band interpolation and Boltzmann transport (3 atoms, 10 bands, 618 irreducible k-points): 36 s on 4 vCPUs (Intel Xeon).", "BoltzTraP2, band interpolation and search for valleys (3 atoms, 10 bands, 618 irreducible k-points): 36 s on 4 vCPUs (Intel Xeon).", "Together these used 54 vCPU-minutes."]}}